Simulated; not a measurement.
{"formula": "Ba3FeTa2O9", "space_group": "C2/m", "property": "lattice thermal conductivity", "of": {"temperature_K": 300}, "method": {"name": "harmonic phonons by finite displacements in r²SCAN+U", "program": "Our DFT code for the forces and phonopy 4.13 for the interpolation, with our own scripts for the force constants and sums", "known_error": "In our tests of r²SCAN, 11 of 136 crystals with a measured structure had an imaginary mode, and in 7 crystals whose lowest mode was at 20i to 73i cm⁻¹, VASP's lay within 9 cm⁻¹ of it."}, "notes": ["Its magnetic state has less symmetry than its space group, as has any distortion that comes with it, which can split modes, and where it makes two kinds of one named point, the softer is listed.", "Wavevectors q are in the reciprocal axes of the conventional cell.", "The values leave out spin–orbit coupling.", "The remaining notes are on the crystal's structure and ground state.", "In our tests on oxides, the gap in r²SCAN with a U missed measured ones by 0.5 eV on average, and was about as often too wide as too narrow.", "r²SCAN+U can choose the wrong magnetic order, or give one to a crystal that really has none.", "With a U, an order of the d orbitals can distort a crystal far more than it really does."], "caution": "Some of these results are doubtful; see the notes after them.", "values": {"conductivity_W_per_m_K": null}, "structure": {"cell": {"a": 10.09, "b": 5.759, "c": 7.159, "beta": 90.31}, "sites": [["Ba", "2a", 0, 0, 0], ["Ba", "4i", 0.3346, 0, 0.6615], ["Fe", "2c", 0, 0, 0.5], ["Ta", "4i", 0.3334, 0, 0.174], ["O", "2b", 0, 0.5, 0], ["O", "4e", 0.25, 0.25, 0], ["O", "4i", 0.1751, 0, 0.3213], ["O", "8j", 0.0858, 0.2572, 0.6786]], "relaxed_in": "r²SCAN+U (U = 2.5 eV on Fe)", "starting_structure": "a calculated one, made by putting other elements into a structure from the Materials Project or the Crystallography Open Database and relaxing it with the learned potential PET-OMat"}, "ground_state": {"method": "r²SCAN+U", "program": "our DFT code", "energy_above_hull_meV_per_atom": 0, "magnetic_order": "antiferromagnetic"}, "notes_on_the_results": {"notes": ["No conductivity was calculated, since the Boltzmann equation needs every phonon to be real.", "There are imaginary modes at 4 of the 8 wavevectors that were calculated. The lowest calculated mode is 218i cm⁻¹ at the zone-boundary point q = (1, 0, 0). It has 99% of its kinetic energy on O. O moves furthest. So the crystal would distort at 0 K, unless zero-point motion prevents it. Heat can make such a structure stable, which harmonic phonons can't show.", "Its d or f orbitals are ordered, and how its modes split depends on which of their states the search found.", "The remaining notes are on the crystal's structure and ground state.", "The crystal's structure is within 0.1 Å of space group P-3m1.", "The crystal's relaxation began in space group P-3m1 with 15 atoms in the primitive cell, and didn't keep that symmetry.", "The lowest calculated mixture of competing phases rests on the fitted energy of Fe, with which that metal's compounds are usually off by 0.1 eV for each of its atoms, and seldom by over 0.3. Alloys and other metal-rich compounds of Fe are left out in r²SCAN+U, and one of them might lower the mixture."]}, "run_times": {"this_property": ["Our DFT code, r²SCAN+U single point, 232 runs (spin-polarised): from 40 s (30 atoms, 72 k-points) to 3.4 min (60 atoms, 36 k-points) on 16 vCPUs (AMD EPYC), summing to 7.9 h.", "Our DFT code, PBEsol+U single point, 3 runs (30 atoms, spin-polarised): from 13 s (24 k-points) to 63 s (96 k-points) on 16 vCPUs (AMD EPYC), summing to 91 s.", "Our DFT code, PBEsol+U search for the lowest filling of the orbitals (30 atoms, 8 k-points, spin-polarised, light settings): 54 s on 4 vCPUs (AMD EPYC).", "Our DFT code, PBEsol+U relaxation (30 atoms, 24 k-points, spin-polarised, 12 steps): 58 s on 16 vCPUs (AMD EPYC).", "Our DFT code, PBEsol+U single point with band energies, 2 runs (30 atoms, 96 k-points, spin-polarised): 39 s (bands at 35 k-points) and 45 s (bands at 72 k-points) on 16 vCPUs (AMD EPYC).", "Our DFT code, PBEsol+U DFPT permittivity and Born charges with their ground state (30 atoms, 36 k-points, further k-points of its own for the field's response, spin-polarised): 3.8 min on 16 vCPUs (AMD EPYC).", "phonopy, phonon spectrum and thermal properties from given force constants (15 atoms): 6 s on 4 vCPUs (AMD EPYC).", "phonopy, phonon density of states from given force constants (15 atoms): 4 s on 4 vCPUs (AMD EPYC).", "Together these used 128 vCPU-hours."]}}